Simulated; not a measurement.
{"formula": "Cs2Ac2ZrSe6", "space_group": "C2/m", "property": "point defect", "of": {"defect": "N on Se's site", "site": ["Se", "4i", 0.2288, 0, 0.3124]}, "method": {"name": "HSE06 supercell at one k-point, with the atoms held where r²SCAN+rVV10 left them after a search in PBEsol, and corrected for its size", "program": "VASP 6.6.1, with our DFT code for the band gap and the permittivities, and pydefect 0.10.1 for the correction", "known_error": "Only two deep acceptors' levels were checked, which were 0.06 and 0.13 eV deeper than measured; it binds localised holes less deeply than our study in r²SCAN, by up to 2 eV in the widest gaps."}, "notes": ["Charges from +3 to −1 were calculated, in a supercell of 55 atoms whose images lie 12.9 Å apart. There, at one mean-value k-point, away from Γ, VASP relaxed 21 defect structures with PBEsol, and then, with r²SCAN+rVV10, the best at each charge that the defect held. A relaxation stops, often at its first step in the second functional, once it is predicted to gain under 4 meV more in the first or 8 meV in the second, and that gain is counted. One that runs out of steps may have up to 50 meV left. The size correction (after Kumagai and Oba) uses a static permittivity of 6.8 to 16.9 by axis. Of two sites it is on the one that is lowest at a charge of −1, by 0.01 eV in PBEsol. Its other charges were started only there, and on another site its levels may differ.", "The remaining notes are on the crystal's structure and ground state.", "The gap in r²SCAN+rVV10 is typically 20 to 30% too narrow, by our tests.", "With spin–orbit coupling a gap in r²SCAN+rVV10 is usually too narrow, so it needn't be nearer the real one than the gap without."], "caution": "Some of these results are doubtful; see the notes after them.", "structure": {"cell": {"a": 7.598, "b": 12.943, "c": 8.81, "beta": 107.26}, "sites": [["Cs", "4g", 0, 0.174, 0], ["Ac", "4h", 0, 0.334, 0.5], ["Zr", "2c", 0, 0, 0.5], ["Se", "4i", 0.2288, 0, 0.3124], ["Se", "8j", 0.2149, 0.149, 0.6884]], "relaxed_in": "r²SCAN+rVV10", "starting_structure": "a calculated one from the Alexandria database"}, "values": {"host_band_gap_eV": 2.68, "stable_charges": [2, 1, -1], "transition_levels": [{"charges": "+2/+1", "above_valence_band_eV": 0.35, "below_conduction_band_eV": 2.33}, {"charges": "+1/-1", "above_valence_band_eV": 0.72, "below_conduction_band_eV": 1.96}]}, "ground_state": {"method": "r²SCAN+rVV10", "program": "our DFT code", "energy_above_hull_meV_per_atom": 68, "magnetic_order": "none"}, "notes_on_the_results": {"notes": ["VASP then ran HSE06 on five of the defect's structures and on the perfect cell, with the atoms held. Those are the states that were stable in r²SCAN or might become so, and the hybrid hasn't tested any other charge. The valence-band top is the perfect cell's highest level, moved by r²SCAN's step from its k-point to the true top, and the gap of 2.7 eV is HSE06's by our DFT code. These values leave out spin–orbit coupling, which narrows the ground state's gap by 0.14 eV.", "As the Fermi level rises through the gap, the defect's charge goes from +2 to +1, then −1. (+2/+1) lies 0.35 eV above the valence-band top and 2.33 eV below the conduction-band bottom. (+1/−1) lies 0.72 eV above the valence-band top and 1.96 eV below the conduction-band bottom. It takes more than one electron at once (negative U), and there the charge 0 lies 0.25 eV higher.", "Counting from the valence-band top, the study from r²SCAN+rVV10's energies, in the same gap, has (+2/+1) at 0.31 eV; (+1/0) unsettled at 0.47 eV; (0/−1) at 0.73 eV. That study's energy at a charge of 0 isn't plain r²SCAN's, whose self-interaction tends to spread a carrier. The trapped hole's energy is taken from its orbital, as calculated in the same structure without that carrier.", "At a charge of −1, it has 1 Zr at 1.96 Å and 2 Ac at 2.50 Å, where Se had 1 Zr at 2.73 Å, 2 Ac at 3.09 Å and 2 Cs at 3.58 Å (of which 2 Cs are now 4.25 to 4.28 Å away), and lies 0.9 Å off the site. At a charge of +1, it has 1 Se at 1.99 Å, 1 Zr at 2.10 Å and 2 Ac at 2.64 to 2.90 Å, where Se had 1 Zr at 2.73 Å, 2 Ac at 3.09 Å and 2 Cs at 3.58 Å (of which 2 Cs are now 4.70 to 5.20 Å away), and lies 1.7 Å off the site. At a charge of +2, with one unpaired electron and 61% of the atoms' spin on one N, it has 1 Se at 1.88 Å, 1 Zr at 2.14 Å and 1 Ac at 2.61 Å, where Se had 1 Zr at 2.73 Å, 2 Ac at 3.09 Å and 2 Cs at 3.58 Å (of which 2 Cs are now 4.56 to 5.53 Å away and 1 Ac is now 3.96 Å away), and lies 2.0 Å off the site.", "At a charge of +2, HSE06 leaves a force of 0.7 eV/Å, net of any in the perfect cell, on an atom, so that state might gain up to some tenths of an eV by relaxing. With self-interaction taken out, the study in r²SCAN traps a hole 0.73 eV from the valence-band top, at a charge of 0. Methods can differ by half an eV or more on such a carrier, even on one structure.", "At a charge of +2 it has moved so far that it is really an interstitial beside a vacancy. Only the nearest neighbours are listed, so longer bonds may be left out.", "In the study in r²SCAN, the last hole at a charge of +2 is bound hardly more deeply, if at all, than one that traps itself in the perfect crystal, which gains 0.20 eV with its self-interaction avoided. So it may belong or pass to the host, and that charge may not be stable. HSE06 often makes so wide a gap too narrow, by a few tenths of an eV or, in the widest, by over 2 eV, so levels may lie further from one edge or both than is given, and one just inside the true gap may be missed."]}, "run_times": {"this_property": ["Our DFT code, r²SCAN single point, 2 runs (11 atoms): 26 s (3×3×3 k-mesh) and 26 s (100 k-points) on 4 vCPUs.", "Our DFT code, r²SCAN single point with band energies (11 atoms, 3×3×3 k-mesh, bands at 77 k-points): 9 s on 16 vCPUs (AMD EPYC).", "Our DFT code, r²SCAN single point with band energies, 2 runs (11 atoms): 16 s (3×3×3 k-mesh, bands at 10 k-points) and 47 s (48 k-points, bands at 4 k-points) on 4 vCPUs.", "Our DFT code, HSE06 single point with band energies (11 atoms, 3×3×3 k-mesh, bands at 3 k-points): 99 s on 32 vCPUs (AMD EPYC).", "Our DFT code, r²SCAN DFPT Γ-point phonons, permittivity and Born charges with their ground state (11 atoms, 45 k-points, 144-point k-mesh for the field's response in a reduced basis): 19 min on 16 vCPUs (Intel Xeon).", "pydefect, finite-size charge corrections, 29 runs: 2 to 3 s each on 4 vCPUs, summing to 69 s.", "Its runs, timed or not, include those on the perfect crystal, and the semilocal search for the defect's structures."]}}